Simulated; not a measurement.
{"formula": "Cr3CoAs4", "space_group": "P2/m", "property": "orbital make-up of the electronic states", "method": {"name": "r²SCAN, with Löwdin's projections of the states", "program": "our DFT code", "known_error": "In our tests on 61 crystals, our DFT code and VASP agreed within 0.05 eV on a centre and 1 point on a share nine times in ten, but another choice of orbitals often changes a share by 10 to 60% of itself, and typically moves a centre by 0.1 eV, or by 0.3 for an early metal's d and 0.7 for a metal's p."}, "notes": ["Our DFT code projects the states on free atoms' orbitals, made orthogonal by Löwdin's method, and our own script averages over energy, so counts and shares are approximate.", "A shell's centre is the mean energy of the middle 80% of its filled states, over all its element's atoms, and its marks are the means around their 10% and 90% points. Its count includes its share of the bonds, so a formally empty shell has one too.", "Energies are from the Fermi level, and states are counted down to −12 eV, or −17 for Cr 3d, As 4s and As 4p. A shell may have gaps between its marks, so its centre is a mean and needn't be a level. Weight in a distant band can pull a mark far out, and the centre too.", "Densities of states are of both spins, and are converged to about 5%, except beside narrow peaks and in dips. Those at the Fermi level are averaged over about 0.1 eV, so beside a steep edge they take in its tail.", "The rest of the states lies in shells that aren't named, such as most elements' outer s, or in no orbital, as between the atoms. Most metals' empty p shells aren't projected on, so their neighbours' counts and shares take in part of that weight.", "The remaining notes are on the crystal's structure and ground state.", "r²SCAN puts the magnetic metals Cr, Fe and Co too low in energy beside many of their compounds, so one that has been made can seem unstable, most of all where that element is among its competing phases.", "r²SCAN can give a metal moments that are too large, or that the real one lacks, and can choose the wrong order.", "r²SCAN's large moments on Cr made several metals' volumes over 5% too large in our tests."], "caution": "The crystal's structure or ground state is in some doubt; see the notes after the results.", "values": {"filled_shells": {"Cr 3d": {"electrons_per_atom": 5.0, "centre_eV": -2.32, "lower_mark_eV": -5.0, "upper_mark_eV": -0.8}, "Co 3d": {"electrons_per_atom": 7.9, "centre_eV": -1.82, "lower_mark_eV": -3.9, "upper_mark_eV": -0.6}, "As 4s": {"electrons_per_atom": 1.6, "centre_eV": -11.39, "lower_mark_eV": -12.6, "upper_mark_eV": -8.4}, "As 4p": {"electrons_per_atom": 3.7, "centre_eV": -3.56, "lower_mark_eV": -5.7, "upper_mark_eV": -1.3}}, "states_at_the_fermi_level_per_eV_per_atom": 0.39, "mean_states_per_eV_per_atom_in_ranges_from_the_fermi_level": {"−1.5 to 0 eV": 0.87, "−0.3 to 0 eV": 0.47, "0 to 0.3 eV": 0.36, "0 to 1.5 eV": 0.52}, "shares_at_the_fermi_level_percent": {"Cr 3d": 39, "As 4p": 32, "Co 3d": 22, "As 4s": 3, "the rest": 3}, "states_at_the_fermi_level_per_eV_per_atom_of_its_element": {"Cr 3d": 0.41, "Co 3d": 0.69, "As 4s": 0.025, "As 4p": 0.25}}, "structure": {"cell": {"a": 5.377, "b": 3.693, "c": 6.422, "beta": 90.19}, "sites": [["Cr", "1a", 0, 0, 0], ["Cr", "1d", 0.5, 0, 0], ["Cr", "1f", 0, 0.5, 0.5], ["Co", "1h", 0.5, 0.5, 0.5], ["As", "2m", 0.267, 0, 0.6598], ["As", "2n", 0.2575, 0.5, 0.1735]], "relaxed_in": "r²SCAN", "starting_structure": "a calculated one, made by putting other elements into a structure from the Materials Project or the Crystallography Open Database and relaxing it with the learned potential PET-OMat"}, "ground_state": {"method": "r²SCAN", "program": "our DFT code", "energy_above_hull_meV_per_atom": 37, "magnetic_order": "ferrimagnetic"}, "notes_on_the_results": {"notes": ["Within 1.5 eV of the Fermi level the density of states, per eV and atom and averaged over about 0.1 eV, is highest (1.45) at −1.35 eV. Within 1.5 eV of the Fermi level it is lowest (0.19) at +0.65 eV.", "The remaining notes are on the crystal's structure and ground state.", "The crystal's relaxation began in space group Pm with 8 atoms in the primitive cell, and ended within 0.03 Å of the higher symmetry of space group P2/m.", "A non-collinear magnetic order, of which none was calculated, is likely to be lower.", "Against the structure on which the magnetic orders were first compared, the lowest one's relaxation strains the crystal by up to 3.7% and shifts atoms by up to 0.10 Å."]}, "run_times": {"this_property": ["Our DFT code, r²SCAN single point with density of states (8 atoms, 420 k-points, 2,160-point k-mesh for the density of states, spin-polarised): 79 s on 16 vCPUs (AMD EPYC)."]}}